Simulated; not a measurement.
{"formula": "NiPt3", "space_group": "Imm2", "property": "Bader charges", "method": {"name": "r²SCAN, with Bader's analysis of the density", "program": "our DFT code", "known_error": "In our tests on over 100 crystals, our DFT code's and VASP's mean charges of an element differed by 0.01 e in the median, and by about 0.3 e at most, in perchlorates, where our DFT code's match a calculation with all the electrons."}, "notes": ["Sites are numbered by element in the order of the structure's list, and are given only where an element's atoms differ by 0.05 e or more.", "A Bader charge is not an oxidation state: in a salt it's usually smaller, and in an alloy it also counts how the atoms share the space.", "Our own script averages the atoms' charges, and gives any maximum of the density on a bond between two like atoms of a non-metal or metalloid to those atoms.", "Electrons between the atoms, as in an electride, count as an atom's unless the density has a maximum there.", "The values leave out spin–orbit coupling.", "The remaining notes are on the crystal's structure and ground state.", "r²SCAN can give a metal moments that are too large, or that the real one lacks, and can choose the wrong order."], "structure": {"cell": {"a": 2.719, "b": 9.105, "c": 4.687}, "sites": [["Ni", "2a", 0, 0, 0], ["Pt", "2b", 0, 0.5, 0.0098], ["Pt", "4d", 0, 0.2542, 0.6702]], "relaxed_in": "r²SCAN", "starting_structure": "a calculated one from the Alexandria database"}, "values": {"mean_charges_e": {"Ni": 0.53, "Pt": -0.18}, "charges_of_unlike_sites_e": {"Pt1": -0.23, "Pt2": -0.15}, "mean_basin_volumes_Å3": {"Ni": 10.4, "Pt": 15.9}}, "ground_state": {"method": "r²SCAN", "program": "our DFT code", "energy_above_hull_meV_per_atom": 76, "magnetic_order": "ferromagnetic"}, "notes_on_the_results": {"notes": ["The remaining notes are on the crystal's structure and ground state.", "Another structure of this formula, one built by analogy with a form of CoPt₃, in space group R-3m, lies 73 meV per atom below the crystal."]}, "run_times": {"this_property": ["Our DFT code, r²SCAN single point with Bader charges (4 atoms, 3,645 k-points, spin-polarised): 75 s on 16 vCPUs (AMD EPYC)."]}}